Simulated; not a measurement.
{"formula": "TiCoSb", "space_group": "F-43m", "property": "relaxed structure and ground state", "method": {"name": "PBEsol", "program": "dft", "in_general": "The crystal is relaxed with density functional theory in a plane-wave PAW code, using PBEsol, a GGA functional, with spin. DFT starts from a learned potential's guess (PET-MAD or PET-OMat) where that lies near the starting structure, and from the starting structure too where the guess goes far. A few collinear magnetic orders are tried wherever a moment survives, and the relaxation keeps the starting symmetry unless such an order lowers it. All this is at 0 K, for perfectly ordered crystals, without zero-point energy, spin–orbit coupling, a Hubbard U or long-range dispersion forces."}, "structure": {"cell": {"a": 5.818}, "sites": [["Ti", "4a", 0, 0, 0], ["Co", "4c", 0.25, 0.25, 0.25], ["Sb", "4b", 0.5, 0.5, 0.5]], "relaxed_in": "PBEsol", "starting_structure": "a calculated one from the Materials Project", "before_relaxation": {"space_group": "F-43m", "cell": {"a": 5.857}, "sites": [["Ti", "4a", 0, 0, 0], ["Co", "4c", 0.25, 0.25, 0.25], ["Sb", "4b", 0.5, 0.5, 0.5]]}}, "values": {"volume_Å3_per_atom": 16.41, "density_g_per_cm3": 7.71, "formation_energy_eV_per_atom": -0.714, "band_gap_eV": 1.11, "least_direct_gap_eV": 1.81, "magnetic_order": "none"}, "notes_on_the_results": {"notes": ["Relaxed TiCoSb: space group F-43m, 3 atoms in the primitive cell, 16.41 Å³ per atom, 7.71 g/cm³", "Neighbours: Ti has 4 Co at 2.52 Å and 6 Sb at 2.91 Å. Co has 4 Ti at 2.52 Å and 4 Sb at 2.52 Å. Sb has 4 Co at 2.52 Å and 6 Ti at 2.91 Å.", "Formation energy: −0.714 eV per atom, from ω-Ti (space group P6/mmm; PBEsol puts this form 14 meV per atom lower than hcp Ti), ferromagnetic hcp Co (space group P6_3/mmc) and rhombohedral Sb (space group R-3m).", "Magnetism: no moments survive from a start with parallel spins.", "Band gap (PBEsol): 1.11 eV, indirect, from Γ to X. The least direct gap is 1.81 eV, at a point near k = (0.21, 0.21, 0). Here k is in the reciprocal axes of the conventional cell."]}, "run_times": {"this_calculation": ["PBEsol single point, 2 runs (3 atoms): 4 s (6×6×6 k-mesh, spin-polarised) and 4 s (9×9×9 k-mesh) on 4 vCPUs (AMD EPYC).", "PBEsol relaxation (3 atoms, 6×6×6 k-mesh, 5 steps): 4 s on 4 vCPUs (AMD EPYC).", "PBEsol single point with band energies, 3 runs (3 atoms, 6×6×6 k-mesh): from 3 s (bands at 15 k-points) to 4 s (bands at 19 k-points) on 4 vCPUs (AMD EPYC), summing to 11 s.", "Together these used 92 vCPU-seconds."]}}